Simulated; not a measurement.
{"formula": "Na4MnSn3S8", "space_group": "R-3m", "property": "band gap", "method": {"name": "HSE06, without phonons or spin–orbit coupling", "program": "dft", "known_error": "In our tests HSE06 left no gap in two magnets that are measured to have one of about 1 eV or more."}, "notes": ["The calculation keeps the crystal's symmetry, so it could miss a gap that needs orbitals or charges to order, or atoms to pair.", "The remaining notes are on the crystal's structure and ground state.", "Without a U, r²SCAN can turn an insulating sulfide or selenide with moments into a metal, as r²SCAN did GaV₄S₈ in our tests, though most such metals had no gap in HSE06 either.", "r²SCAN can give a metal moments that are too large, or that the real one lacks, and can choose the wrong order."], "caution": "The crystal's structure or ground state is in some doubt; see the notes after the results.", "values": {"band_gap_eV": 0.0}, "structure": {"cell": {"a": 7.638, "c": 19.994}, "sites": [["Na", "3a", 0, 0, 0], ["Na", "9e", 0.5, 0, 0], ["Mn", "3b", 0, 0, 0.5], ["Sn", "9d", 0.5, 0, 0.5], ["S", "6c", 0, 0, 0.2435], ["S", "18h", 0.1642, 0.8358, 0.5726]], "relaxed_in": "r²SCAN", "starting_structure": "a calculated one from the Alexandria database"}, "ground_state": {"method": "r²SCAN", "program": "dft", "energy_above_hull_meV_per_atom": 50, "band_gap_eV": 0.0, "band_gap_with_spin_orbit_eV": 0.0, "magnetic_order": "antiferromagnetic", "kind_of_order_is_decided_in_this_method": false}, "notes_on_the_results": {"notes": ["The remaining notes are on the crystal's structure and ground state.", "The magnetic order is undecided, since the lowest states are too close to rank with confidence."]}, "run_times": {"this_property": ["HSE06 single point with band energies, 2 runs (32 atoms, 36 k-points, bands at 5 k-points, spin-polarised): 2.8 to 3.3 min each on 32 vCPUs (Intel Xeon).", "PBEsol+U single point, 2 runs (32 atoms, 4 k-points, spin-polarised): 9 to 10 s each on 4 vCPUs (Intel Xeon).", "PBEsol+U search for the lowest filling of the orbitals (32 atoms, 4 k-points, spin-polarised, light settings): 10 s on 4 vCPUs (Intel Xeon).", "Together these used 3.3 vCPU-hours."]}}